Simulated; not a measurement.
{"formula": "Mo2C", "space_group": "P-31m", "property": "dilute substitutional solute", "of": {"solute": "W"}, "method": {"name": "r²SCAN supercell, relaxed in a fixed cell and corrected for its strain", "program": "dft", "known_error": "In pure non-magnetic metals, plain r²SCAN missed 22 measured heats of solution by 0.13 eV on average and up to 0.5, 32 changes of volume by 0.6 Å³ and up to 3.8, with transition metals' the worst, and 18 bindings with a vacancy by 0.07 eV and up to 0.2, and all three heats at saturation were 0.3 to 0.7 eV too high; no compound was checked."}, "notes": ["One atom of W took the place of one of Mo or C in a supercell of 72 atoms that repeats every 9.5 Å, and the atoms were relaxed in the fixed cell. Each of three unlike sites was calculated.", "An element's sites are numbered in the order in which the structure lists them."], "caution": "Some of these results are doubtful; see the notes after them.", "values": {"replaces": "Mo", "heat_of_solution_from_its_element_eV": 0.11, "chemical_potential_of_the_replaced_atom_for_that_heat_from_its_element_eV": -0.02, "heat_of_solution_at_saturation_eV": 0.15, "change_of_volume_Å3_per_solute_atom": 0.1}, "structure": {"cell": {"a": 5.214, "c": 4.756}, "sites": [["Mo", "6k", 0.3333, 0, 0.2485], ["C", "1a", 0, 0, 0], ["C", "2d", "1/3", "2/3", 0.5]], "relaxed_in": "r²SCAN", "starting_structure": "a calculated one from the Open Quantum Materials Database"}, "ground_state": {"method": "r²SCAN", "program": "dft", "energy_above_hull_meV_per_atom": 19, "magnetic_order": "none"}, "notes_on_the_results": {"notes": ["Its heat of solution on Mo is 0.11 eV, counted from bcc W (space group Im-3m). That is for the growth of the host that favours the solute most, with a chemical potential, counted from the element at 0 K, of −0.02 eV for Mo, in equilibrium with solid MoC from the Materials Project. The heat would be 5.17 eV on C1 and 5.26 eV on C2, in the growth that favours each. So those differences needn't be site preferences. The W prefers the site of Mo to that of C1 by 5.11 eV where the host is grown poorest in Mo, and the site of Mo to that of C1 by 5.04 eV where it is poorest in C. At saturation the heat on Mo is 0.15 eV, with chemical potentials, counted from the elements at 0 K, of −0.01 eV for W and 0.00 eV for Mo, in equilibrium with solid WC from the Materials Project and solid WMo from OQMD. That heat depends on how stable solid WMo really is, for which only a predicted structure was used. The higher the heat at saturation, the less dissolves.", "With the W on Mo, relaxing moves the nearest atoms: 3 C by under 0.01 Å. The W stays on the site, and as nearest neighbours has 3 C at 2.10 Å. By the cell's stress and the host's bulk modulus, each atom of W would hardly change the crystal's volume, by 0.1 Å³. The W has next to no moment.", "On C1 the W would change the volume by +13.6 Å³, ends 1.13 Å off the site, and has 3 Mo at 2.33 Å. On C2 it would change the volume by +11.9 Å³, ends 1.45 Å off the site, and has 2 C at 2.20 to 2.29 Å and 3 Mo at 2.47 to 2.60 Å.", "No site between the atoms was calculated. Each cell was relaxed again after the W had been pushed 0.3 Å off its place, so that no symmetry could hold it. That lowered the cell's energy by 2.03 eV for the lone W on C1 and 2.04 eV for the lone W on C2, and the results above are for those forms. A lower form may still have been missed. Zero-point motion and the entropy of vibrations are left out.", "The remaining notes are on the crystal's structure and ground state.", "The crystal lies 19 meV per atom above another structure of this formula, one from the Materials Project in space group Pbcn."]}, "run_times": {"this_property": ["Choice of a supercell: 2 s on 16 vCPUs (AMD EPYC).", "r²SCAN single point, 5 runs: from 3 s (9 atoms, 1,536 k-points) to 5 s (72 atoms, 3×3×3 k-mesh, spin-polarised) on one H100 GPU, summing to 19 s.", "r²SCAN single point, 7 runs: from 9 s (9 atoms, 1,536 k-points) to 8.6 min (72 atoms, 192 k-points) on 16 vCPUs, summing to 28 min.", "r²SCAN single point (72 atoms, 192 k-points): 4.9 min on 4 vCPUs (AMD EPYC 9R45).", "r²SCAN relaxation in a fixed cell, 8 runs (72 atoms, 3×3×3 k-mesh): from 70 s (4 steps) to 5.8 min (16 steps) on 16 vCPUs (AMD EPYC), summing to 21 min.", "r²SCAN relaxation in a fixed cell, 2 runs (72 atoms, 3×3×3 k-mesh, 7 steps): 1.7 to 2.8 min each on 4 vCPUs.", "r²SCAN relaxation in a fixed cell (72 atoms, 3×3×3 k-mesh, 5 steps): 4 s on one H100 GPU.", "Together these used 14 vCPU-hours and 22 s of an H100.", "Its runs, timed or not, include those on the perfect crystal, but not any shared ones behind its elements' energies and its competing phases."]}}